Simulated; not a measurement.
{"material": "amorphous SiO₂/largely crystalline HfO₂ with an oxide layer of 50% La and 50% Sc", "family": "dipole layers between amorphous silica and largely crystalline hafnia", "design": {"dopant": "La", "codopant": "Sc", "share": 50}, "added_cations_1e14_per_cm2": {"La": 3.63, "Sc": 3.63}, "method": "Learned potentials made this structure. NEP89 quenched the two films, and PET-MAD relaxed them, and then, with every mass set to 25 u, melted the middle of the stack at 5000 K, held it at 3200 K for 4.5 ps, cooled it to 1400 K in 9 ps and then to 100 K, and relaxed it. r²SCAN at 500 eV (PAW, Γ point, dipole correction) then relaxed it for up to 12 steps, towards 0.12 eV/Å. Atoms tagged 0 stayed where the potentials put them, and those tagged 2 moved as one body. The undoped stacks' and crystalline oxides' values were calculated beforehand in the DFT code, with the same PAW files. A threshold shift is the vacuum step of a blank, which is the same stack with a layer of HfO₂, less this stack's.", "check_against_measurements": "This method missed its check: for six elements, differences between mean shifts were 0.32 V off, where 0.25 was allowed and predicting no change gives 0.44. That supports a large change's direction, and not its size. The other quantities are unchecked. Measured with Sc alone, in other stacks: −0.05 V for a whole film of its oxide, with fixed charge taken out (Adachi et al., ECS Transactions 11(4), 157, 2007).", "limits": "There is no silicon channel, gate metal or fixed charge, and the layer was put at the interface by hand. The potentials have no explicit long-range electrostatics. PET-MAD's energies favour large dipoles more than r²SCAN's do, so it probably exaggerates differences between layers. The slab's free faces can set its gap. The melt's height is fixed by an assumed volume for each oxide, which the added thickness mostly repeats.", "note": "This is one small glass. Its step scatters from glass to glass by 0.6 to 1.2 V, depending on the layer, so only the mean of many is a prediction. A state's shares are as the DFT code divides it among the atoms, and another division would give other shares.", "zero_of_the_shifts": "The blank only adds HfO₂ to HfO₂, which should shift nothing, yet its vacuum step lies 0.26 ± 0.05 V from that of the stack with no layer, for an unknown cause. So the zero of these shifts is unsure by about that much, and those from the blank were mostly more negative than the measured ones.", "threshold_shift_of_all_cells_V": {"mean": -0.437, "standard_error": 0.065, "cells": 128, "mean_from_the_stack_with_no_layer": -0.172}, "r2SCAN": {"vacuum_step_hafnia_less_silica_eV": -1.434, "slab_gap_eV": 4.015, "highest_filled_state_shares": {"O": 0.96, "Si": 0.0, "Hf": 0.04, "La": 0.0, "Sc": 0.0}, "lowest_empty_state_shares": {"O": 0.41, "Si": 0.0, "Hf": 0.41, "La": 0.04, "Sc": 0.13}, "threshold_shift_V": 0.144, "largest_force_left_eV_per_angstrom": 0.109, "dopants": {"La": {"effective_coordination_number": 5.17, "oxygen_bond_angstrom": 2.408, "share_of_its_oxygens_on_Si": 0.42, "share_of_its_oxygens_on_Hf": 0.58}, "Sc": {"effective_coordination_number": 4.67, "oxygen_bond_angstrom": 2.059, "share_of_its_oxygens_on_Si": 0.5, "share_of_its_oxygens_on_Hf": 0.56}}, "Si_O_Si_bridges": 43, "oxygens_on_one_Si": 11, "O_O_bonds": 0}, "structure_from_the_learned_potentials": {"cell_angstrom": [10.5, 10.5, 29.0], "elements": "O O O Si O Si Si Si Si O O O Si O O Si O O Si O Si O O Si O Si O Si O Si O O O O O Si O O Si O Si O O O O O O Si O O O O O O O Si O Si Si Si Si O Si O O O O O Si O O O O Hf O Hf Hf O O O O O O O O O Hf Hf O O O Hf O Hf O O O O Hf O Hf O O O Hf O Hf Hf O O O O Hf Hf Hf O Hf Hf O Hf O O O Hf Hf Hf O O O Hf O Hf O O O O O O O O Hf O O O O O O O O La Sc Sc La Sc O Sc O O La O O O La O", "tags": "10100111100101111100001100001000111111010101001000010001111010110101010022122122122221112121112222212211211121221221111211112212122111212111122211111111111111111111", "positions_angstrom": [[2.401, 7.825, 10.89], [8.64, 5.703, 7.502], [0.998, 1.334, 9.752], [5.654, 4.928, 6.693], [6.681, 10.021, 8.802], [5.854, 0.913, 9.095], [3.702, 4.404, 11.489], [8.105, 6.655, 13.768], [1.593, 4.775, 9.225], [6.353, 4.644, 8.139], [8.553, 8.902, 7.384], [3.164, 2.798, 11.023], [1.719, 0.686, 8.484], [7.303, 2.48, 12.723], [9.991, 7.673, 11.238], [10.049, 0.849, 10.375], [4.384, 0.666, 9.821], [10.453, 0.478, 11.898], [2.967, 1.622, 5.914], [2.766, 3.223, 5.603], [8.082, 9.222, 8.882], [2.188, 3.916, 7.972], [7.862, 7.878, 9.744], [1.278, 0.273, 12.796], [8.873, 7.211, 5.355], [7.969, 4.474, 8.349], [9.904, 9.843, 5.343], [2.728, 4.519, 6.557], [0.463, 4.012, 10.029], [0.227, 0.651, 5.884], [0.451, 7.987, 6.725], [4.494, 1.259, 5.421], [9.735, 4.019, 12.301], [9.233, 10.182, 9.598], [8.385, 4.525, 9.905], [2.913, 8.353, 9.314], [9.17, 2.175, 10.454], [7.771, 6.6, 12.174], [8.563, 2.838, 5.961], [1.368, 1.469, 13.94], [8.208, 5.837, 5.932], [6.554, 1.933, 10.163], [2.876, 1.287, 7.508], [5.038, 1.396, 12.198], [8.455, 3.114, 7.575], [5.592, 3.574, 5.827], [5.326, 3.939, 11.509], [9.53, 8.482, 6.171], [0.432, 0.506, 7.5], [6.58, 5.996, 5.884], [1.726, 0.815, 5.222], [2.249, 9.771, 9.063], [4.114, 5.325, 6.818], [0.811, 6.047, 8.511], [7.326, 1.817, 5.546], [8.399, 7.844, 11.287], [2.646, 0.326, 11.898], [3.712, 1.309, 11.187], [4.054, 7.622, 11.338], [1.43, 6.865, 7.259], [6.141, 2.553, 11.628], [1.761, 5.754, 6.108], [9.554, 3.72, 10.726], [2.811, 5.113, 10.242], [8.563, 4.352, 5.276], [4.296, 6.116, 11.86], [5.712, 1.647, 7.66], [4.468, 8.156, 9.834], [5.797, 2.002, 6.089], [7.851, 9.199, 12.008], [2.737, 7.598, 7.889], [9.898, 2.016, 5.58], [8.174, 3.008, 21.964], [9.648, 10.007, 23.349], [8.849, 7.968, 16.63], [9.649, 3.007, 23.349], [1.81, 8.257, 22.246], [4.582, 8.351, 19.15], [0.444, 4.755, 23.717], [2.923, 6.507, 21.961], [10.434, 6.409, 18.32], [5.644, 6.509, 21.767], [8.502, 1.258, 23.778], [3.251, 4.757, 23.775], [8.172, 6.51, 21.965], [1.83, 10.499, 17.95], [5.554, 2.971, 19.617], [10.398, 4.488, 17.084], [0.443, 8.258, 23.72], [1.868, 4.808, 17.58], [5.643, 10.007, 21.768], [3.588, 9.294, 17.39], [3.989, 5.738, 18.728], [8.743, 7.571, 18.539], [0.397, 3.006, 21.761], [5.692, 1.256, 23.724], [2.926, 3.007, 21.961], [8.503, 8.259, 23.778], [4.397, 3.006, 23.351], [10.474, 3.976, 15.158], [7.061, 1.258, 22.253], [3.25, 1.258, 23.774], [9.672, 9.298, 18.953], [2.238, 7.745, 17.337], [7.062, 4.758, 22.251], [4.835, 8.35, 16.106], [2.027, 6.472, 18.892], [5.919, 9.902, 19.524], [0.394, 10.006, 21.762], [6.459, 4.722, 20.049], [0.395, 6.508, 21.762], [8.504, 4.76, 23.777], [6.82, 8.434, 16.306], [7.059, 8.258, 22.254], [1.813, 4.755, 22.246], [3.585, 2.963, 18.998], [1.644, 3.045, 19.431], [0.878, 9.9, 19.632], [2.605, 2.86, 15.897], [4.394, 10.006, 23.352], [7.092, 8.096, 20.109], [8.502, 4.786, 17.482], [1.655, 4.847, 20.172], [5.632, 6.593, 19.521], [1.811, 1.257, 22.245], [9.648, 6.508, 23.349], [7.184, 9.593, 17.998], [5.692, 4.756, 23.722], [1.569, 1.233, 20.203], [4.395, 6.506, 23.352], [5.647, 3.006, 21.767], [6.927, 4.437, 16.357], [5.833, 3.339, 17.671], [4.671, 0.267, 18.27], [3.25, 8.257, 23.773], [1.776, 8.212, 20.067], [0.443, 1.258, 23.717], [6.667, 1.328, 20.002], [1.088, 9.306, 13.436], [7.18, 10.204, 15.407], [1.627, 1.031, 16.14], [2.922, 10.007, 21.962], [8.172, 10.008, 21.965], [5.691, 8.257, 23.726], [6.918, 7.583, 14.443], [7.747, 2.779, 15.627], [7.773, 5.188, 14.475], [4.545, 8.496, 12.599], [10.309, 0.269, 15.983], [0.551, 8.306, 15.626], [3.799, 4.115, 17.184], [1.712, 3.475, 14.16], [6.302, 9.993, 13.248], [0.871, 7.513, 12.535], [6.8, 6.804, 17.842], [8.641, 3.459, 13.852], [3.005, 4.381, 13.02], [4.991, 5.041, 15.85], [8.364, 0.906, 16.939], [1.901, 6.86, 14.236], [9.639, 7.136, 13.992], [2.763, 10.063, 15.648], [4.133, 6.619, 14.3], [0.222, 2.73, 18.002]]}, "structure_after_r2SCAN": {"cell_angstrom": [10.5, 10.5, 29.0], "elements": "O O O Si O Si Si Si Si O O O Si O O Si O O Si O Si O O Si O Si O Si O Si O O O O O Si O O Si O Si O O O O O O Si O O O O O O O Si O Si Si Si Si O Si O O O O O Si O O O O Hf O Hf Hf O O O O O O O O O Hf Hf O O O Hf O Hf O O O O Hf O Hf O O O Hf O Hf Hf O O O O Hf Hf Hf O Hf Hf O Hf O O O Hf Hf Hf O O O Hf O Hf O O O O O O O O Hf O O O O O O O O La Sc Sc La Sc O Sc O O La O O O La O", "tags": "10100111100101111100001100001000111111010101001000010001111010110101010022122122122221112121112222212211211121221221111211112212122111212111122211111111111111111111", "positions_angstrom": [[2.475, 7.78, 10.833], [8.64, 5.703, 7.502], [1.002, 1.343, 9.745], [5.654, 4.928, 6.693], [6.681, 10.021, 8.802], [5.867, 0.915, 9.089], [3.755, 4.395, 11.482], [8.195, 6.566, 13.63], [1.576, 4.764, 9.213], [6.353, 4.644, 8.139], [8.553, 8.902, 7.384], [3.08, 2.755, 11.253], [1.719, 0.686, 8.484], [7.323, 2.522, 12.744], [10.092, 7.48, 11.036], [10.058, 0.828, 10.357], [4.384, 0.745, 9.816], [10.476, 0.355, 11.839], [2.967, 1.622, 5.914], [2.766, 3.223, 5.603], [8.082, 9.222, 8.882], [2.188, 3.916, 7.972], [7.867, 7.839, 9.679], [1.304, 0.105, 12.714], [8.873, 7.211, 5.355], [7.969, 4.474, 8.349], [9.904, 9.843, 5.343], [2.728, 4.519, 6.557], [0.426, 3.963, 9.935], [0.227, 0.651, 5.884], [0.451, 7.987, 6.725], [4.494, 1.259, 5.421], [9.785, 4.069, 12.246], [9.229, 10.186, 9.572], [8.361, 4.496, 9.904], [2.946, 8.366, 9.29], [9.185, 2.15, 10.519], [7.872, 6.448, 12.04], [8.563, 2.838, 5.961], [1.368, 1.286, 13.859], [8.208, 5.837, 5.932], [6.632, 1.848, 10.189], [2.876, 1.287, 7.508], [5.078, 1.367, 12.204], [8.455, 3.114, 7.575], [5.592, 3.574, 5.827], [5.34, 3.859, 11.357], [9.53, 8.482, 6.171], [0.432, 0.506, 7.5], [6.58, 5.996, 5.884], [1.726, 0.815, 5.222], [2.262, 9.778, 9.063], [4.114, 5.325, 6.818], [0.811, 6.047, 8.511], [7.326, 1.817, 5.546], [8.514, 7.698, 11.17], [2.689, 0.215, 11.847], [3.724, 1.285, 11.228], [4.133, 7.594, 11.252], [1.43, 6.865, 7.259], [6.183, 2.516, 11.619], [1.761, 5.754, 6.108], [9.553, 3.711, 10.698], [2.774, 5.03, 10.273], [8.563, 4.352, 5.276], [4.4, 6.078, 11.721], [5.712, 1.647, 7.66], [4.518, 8.188, 9.763], [5.797, 2.002, 6.089], [8.053, 9.053, 11.95], [2.737, 7.598, 7.889], [9.898, 2.016, 5.58], [8.193, 2.656, 21.686], [9.667, 9.655, 23.071], [8.848, 7.607, 16.386], [9.669, 2.655, 23.071], [1.83, 7.905, 21.968], [4.675, 8.039, 18.909], [0.463, 4.403, 23.438], [2.943, 6.155, 21.683], [10.735, 6.18, 17.767], [5.664, 6.157, 21.489], [8.522, 0.906, 23.499], [3.27, 4.405, 23.497], [8.191, 6.158, 21.687], [1.857, 10.093, 17.718], [5.653, 2.618, 19.348], [10.49, 4.188, 16.833], [0.462, 7.906, 23.441], [1.967, 4.367, 17.382], [5.663, 9.655, 21.49], [3.674, 9.07, 17.187], [4.091, 5.382, 18.469], [8.84, 6.974, 18.205], [0.416, 2.654, 21.483], [5.711, 0.905, 23.446], [2.945, 2.655, 21.682], [8.522, 7.907, 23.5], [4.417, 2.654, 23.073], [10.728, 3.889, 14.904], [7.08, 0.906, 21.975], [3.269, 0.906, 23.496], [9.787, 8.72, 18.706], [2.529, 7.381, 17.033], [7.082, 4.406, 21.973], [4.988, 8.241, 15.902], [2.168, 6.145, 18.588], [6.018, 9.578, 19.297], [0.414, 9.654, 21.484], [6.532, 4.387, 19.8], [0.414, 6.156, 21.484], [8.523, 4.408, 23.498], [6.948, 8.376, 16.09], [7.078, 7.906, 21.976], [1.832, 4.403, 21.968], [3.71, 2.629, 18.74], [1.76, 2.717, 19.123], [0.894, 9.512, 19.387], [2.793, 2.571, 15.662], [4.414, 9.655, 23.074], [7.157, 7.72, 19.818], [8.709, 4.837, 17.592], [1.702, 4.51, 19.891], [5.684, 6.274, 19.284], [1.831, 0.906, 21.967], [9.667, 6.156, 23.07], [7.307, 9.425, 17.796], [5.711, 4.404, 23.443], [1.571, 0.906, 19.912], [4.414, 6.154, 23.073], [5.666, 2.654, 21.489], [7.065, 4.49, 16.377], [6.032, 3.088, 17.435], [4.74, 0.018, 18.142], [3.269, 7.905, 23.495], [1.868, 7.857, 19.787], [0.462, 0.906, 23.438], [6.794, 1.004, 19.768], [1.116, 9.149, 13.342], [7.293, 10.143, 15.232], [1.681, 0.812, 15.97], [2.942, 9.655, 21.683], [8.191, 9.656, 21.686], [5.71, 7.905, 23.448], [7.01, 7.533, 14.228], [8.306, 2.909, 15.783], [7.888, 5.148, 14.452], [4.636, 8.445, 12.514], [10.378, -0.009, 15.85], [0.646, 8.045, 15.566], [3.953, 3.784, 16.923], [1.924, 3.26, 13.961], [6.43, 9.888, 13.068], [0.908, 7.369, 12.438], [6.792, 6.414, 17.52], [8.784, 3.434, 13.811], [3.221, 4.431, 13.069], [5.148, 4.846, 15.7], [8.521, 0.793, 16.836], [1.997, 6.77, 14.085], [9.736, 7.021, 13.82], [2.895, 9.908, 15.473], [4.219, 6.522, 14.219], [0.34, 2.34, 17.646]]}, "run_times": ["melt and quench of 2 cells with the learned potential PET-MAD, 64 runs (164 atoms): 2,180 to 5,998 s each on 4 vCPUs (AMD EPYC, Intel Xeon).", "r²SCAN relaxation, 128 runs (164 atoms): 141 to 934 s each on 16 vCPUs (AMD EPYC, Intel Xeon).", "HSE06 single point, 4 runs (164 atoms): 595 to 769 s each on 16 vCPUs (AMD EPYC, Intel Xeon)."]}